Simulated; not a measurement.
{"formula": "C4H6CaN6O8P2", "space_group": "P2_1/c", "property": "band gap", "method": {"name": "HSE06, without phonons or spin–orbit coupling, but for the values that name the coupling", "program": "dft"}, "notes": ["Coordinates of k are in the reciprocal axes of the conventional cell."], "structure": {"cell": {"a": 9.984, "b": 5.206, "c": 13.779, "beta": 122.67}, "sites": [["Ca", "2a", 0, 0, 0], ["C", "4e", 0.2406, 0.1253, 0.9175], ["C", "4e", 0.4093, 0.2072, 0.3502], ["P", "4e", 0.165, -0.0168, 0.706], ["O", "4e", 0.0338, 0.1635, 0.626], ["O", "4e", 0.1665, 0.7782, 0.1639], ["O", "4e", 0.2196, 0.1298, -0.002], ["O", "4e", 0.476, 0.5681, 0.1237], ["N", "4e", 0.1678, 0.5435, 0.3292], ["N", "4e", 0.3441, 0.1249, 0.761], ["N", "4e", 0.3439, 0.2016, 0.4168], ["H", "4e", 0.0948, 0.6733, 0.3353], ["H", "4e", 0.4002, 0.1027, 0.7176], ["H", "4e", 0.3951, 0.0831, 0.4882]], "relaxed_in": "r²SCAN+rVV10", "starting_structure": "a calculated one from the Materials Cloud three-dimensional crystals database, as copied in the data set Massive Atomic Diversity"}, "values": {"band_gap_eV": 6.59, "gap_type": "indirect, but nearly direct", "valence_top_at": "Γ", "conduction_bottom_at": "zone-boundary point k = (0.5, 0.5, −0.5)", "least_direct_gap_eV": 6.62, "least_direct_gap_at": "zone-boundary point k = (0.5, 0.5, −0.5)", "band_gap_with_spin_orbit_eV": 6.58}, "ground_state": {"method": "r²SCAN+rVV10", "program": "dft", "energy_above_hull_meV_per_atom": 66, "band_gap_eV": 5.44, "magnetic_order": "none"}, "notes_on_the_results": {"notes": ["The gap with spin–orbit coupling is HSE06's, less the 0.01 eV that the coupling takes from the gap in r²SCAN on this structure."], "on_the_method": {"known_error": "In our tests on 19 crystals other than halides to which it gave over 6 eV, HSE06 missed the measured gap, mostly an edge of absorption, by 0.65 eV on average, and was usually too narrow."}}, "run_times": {"this_property": ["HSE06 single point with band energies (54 atoms, 12 k-points, bands at 6 k-points): 39 s on 16 vCPUs (AMD EPYC).", "r²SCAN single point, 2 runs (54 atoms): 10 s (18 k-points) and 19 s (72 k-points) on 16 vCPUs (AMD EPYC).", "r²SCAN single point with band energies, 3 runs (54 atoms, 18 k-points): from 10 s (bands at 11 k-points) to 25 s (bands at 56 k-points) on 16 vCPUs (AMD EPYC), summing to 53 s.", "r²SCAN+SOC single point with band energies (54 atoms, 18 k-points, with a search for the band edges over many further k-points): 34 s on 16 vCPUs (AMD EPYC).", "Together these used 41 vCPU-minutes.", "Of these, the runs added for a study of the band edges with spin–orbit coupling (methods run: r²SCAN, r²SCAN+SOC) used 31 vCPU-minutes.", "A calculation may also rest on runs that weren't added for it."]}}